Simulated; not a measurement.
{"formula": "CaPtGa3", "space_group": "Cmcm", "property": "optical response and colour of a metal", "method": {"name": "r²SCAN", "program": "dft", "known_error": "In our tests on 21 metals, its reflectance near 633 nm missed the measured one by 4 percentage points in the median, but by 19 to 28 in copper, TiN and AuAl₂, and in an earlier test by 38 in VN."}, "notes": ["The spectrum is that of independent particles, without local fields or spin–orbit coupling. The free electrons' damping isn't calculated, but taken as 0.1 eV. The transitions between bands are smeared by 0.1 eV, and their lifetimes, which would smooth peaks and dips, are left out.", "A reflectance is a flat surface's at normal incidence, and the colour is that of its mirror reflection in daylight. They and ε are means over polarisations. The film is free-standing and has that mean ε, and the sunlight is AM1.5G. The sphere is far smaller than the wavelength, and a value for a range is a mean over photon energy.", "The lowest plasmon is taken as the first energy at which ε₁ rises through zero with an ε₂ under 2, or under 5 if that zero is sharp. The strongest peak of energy loss can lie far higher. Over 8 eV ε₁ often grazes zero, so the plasmon can be many eV wide, and another zero could have counted. Its energy hasn't been tested against measurement."], "caution": "The crystal's structure or ground state is in some doubt; see the notes after the results.", "structure": {"cell": {"a": 6.267, "b": 10.354, "c": 5.869}, "sites": [["Ca", "4c", 0, 0.2342, 0.25], ["Pt", "4c", 0, 0.8949, 0.25], ["Ga", "4c", 0, 0.6602, 0.25], ["Ga", "8e", 0.2778, 0, 0]], "relaxed_in": "r²SCAN", "starting_structure": "a guess, made by putting other elements into another crystal's structure, and relaxing or resizing it with learned potentials"}, "values": {"unscreened_plasma_energy_of_free_electrons_eV": 4.32, "least_unscreened_plasma_energy_over_polarisations_eV": 3.88, "polarisation_of_plasmon_and_onset": "along c", "lowest_plasmon_eV": 13.31, "interband_onset_eV": null, "reflectance_percent": {"450 nm": 52, "550 nm": 59, "633 nm": 57, "650 nm": 57}, "permittivity_at_633_nm": {"ε1": -2.3, "ε2": 21}, "interband_ε2": {"0.5 eV": 46, "0.75 eV": 52, "1 eV": 36, "1.25 eV": 28, "1.5 eV": 28, "2 eV": 22, "3 eV": 13, "5 eV": 6.7}, "plasmonic_quality_−ε1/ε2_at_633_nm": 0.11, "colour_CIELAB": {"L*": 81, "a*": -1, "b*": 5, "C*": 6}, "sunlight_absorbed_by_an_opaque_piece_percent": 40, "daylight_through_a_10_nm_film_percent": 23, "width_of_hyperbolic_range_eV": 0.0, "absorption_of_a_small_sphere_in_water_um2_per_um3": {"400 to 700 nm": 17, "700 to 1350 nm": 4.9}, "mean_interband_ε2_from_800_to_2500_nm": 38}, "ground_state": {"method": "r²SCAN", "program": "dft", "energy_above_hull_meV_per_atom": 0, "magnetic_order": "none"}, "notes_on_the_results": {"notes": ["The free electrons' plasma energy is 4.32 eV (4.4 along a, 3.9 along b and 4.6 along c). The plasmon is given for light polarised along c, where the crystal conducts best. That polarisation's ε₁ first rises through zero at 1.32 eV, but with an ε₂ of 23 that is too damped to count as a plasmon. The lowest zero that is sharp, or has little loss, is the plasmon at 13.31 eV.", "Up to 8 eV, the mean ε₂ of the transitions between bands has a local peak of 52 at 0.7 eV. For light polarised along c, the ε₂ of the transitions between bands is already over 1 at 0.3 eV, the lowest energy that is looked at, so no onset is given. A clear window, in which it stays under 1 just above the plasmon, is looked for only where the plasmon lies under 5 eV.", "The absorption of a small sphere of it in water has no strong, clear peak between 0.5 and 5 eV, but rises to 81 μm² per μm³ by 5 eV. The sphere's plasmon needs ε₁ near −3.5 and a small ε₂.", "From 1.05 eV to 1.53 eV, ε₁ is negative for one polarisation and positive for another, and that is the widest of several such stretches. But to count as hyperbolic it has to be larger in size than ε₂ in both, and no such range is 0.05 eV wide. Within that stretch it comes nearest at 1.40 eV, where ε is −0.84 + 33i along a, −7.3 + 24i along b and 3.4 + 26i along c.", "The remaining notes are on the crystal's structure and ground state.", "Learned potentials relaxed some other structures of this formula and put them higher, and DFT didn't calculate them, so one may still be lower."]}, "run_times": {"this_property": ["r²SCAN single point with independent-particle optics (10 atoms, 300 k-points, 150-point k-mesh for the optics, 145 bands, k·p interpolation between the k-points): 62 s on 4 vCPUs (AMD EPYC)."]}}